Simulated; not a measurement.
{"formula": "Zr6Rh7Al16", "space_group": "Fm-3m", "property": "a calculation that gave no result", "of": {"calculation": "a search for hops in a learned potential", "settings": {"ion": "Al", "by": "interstitial"}}, "method": {"name": "a search for hops in a learned potential, for the crystal as relaxed in r²SCAN", "program": "UPET 0.3.1, and the DFT code"}, "caution": "The crystal's structure or ground state is in some doubt; see the notes after the results.", "structure": {"cell": {"a": 12.273}, "sites": [["Zr", "24e", 0.3102, 0, 0], ["Rh", "4a", 0, 0, 0], ["Rh", "24d", 0, 0.25, 0.25], ["Al", "32f", 0.1195, 0.1195, 0.1195], ["Al", "32f", 0.3355, 0.3355, 0.3355]], "relaxed_in": "r²SCAN", "starting_structure": "a calculated one from the Materials Project"}, "ground_state": {"method": "r²SCAN", "program": "dft", "energy_above_hull_meV_per_atom": 0, "magnetic_order": "ferromagnetic", "kind_of_order_is_decided_in_this_method": false}, "notes_on_the_results": {"notes": ["No barrier is given for interstitial Al, since the search in the learned potential failed to reach the saddle of a hop that may decide the barrier. So DFT had no sound path to calculate. The search ran in the learned potential PET-OMat, in a supercell of 116 atoms that repeats every 12.3 Å, with the crystal's lattice held. The interstitial and its saddles were then relaxed again in a cell of 232 atoms (17.4 Å), whose energies are given. The interstitial can rest in several forms. Form A is at (0.50, 0.50, 0.50), with 6 Zr at 2.64 Å and 8 Al at 3.41 Å. Form B, which is 2.97 eV higher, is at (0.00, 0.00, 0.22), with 4 Al at 2.60 Å, 1 Zr at 2.63 Å and 5 Rh at 2.66 to 2.95 Å (1 atom of Zr has moved 1.5 Å). Form C, which is 3.74 eV higher, is a pair of Al atoms 2.33 Å apart that share one Al1 site. Form D, which is 4.69 eV higher, is at (0.26, 0.26, 0.26), with 7 Al at 2.32 to 2.70 Å and 3 Rh at 2.76 Å. Energies are counted from the interstitial's lowest form. The interstitial's lowest hops are one from form B to form C, in which 2 atoms move together, by 1.48 and 1.24 Å, with its saddle at 3.76 eV; one from form C to form C, in which 4 atoms move, but not in step, by 3.43, 2.18, 1.24 and 1.14 Å, at 3.77 eV; one from form C to form C, in which 3 atoms move together, by 1.14, 1.14 and 1.01 Å, at 3.78 eV; one from form C to form C, in which 3 atoms move together, by 1.71, 1.14 and 1.14 Å, at 3.83 eV; one from form A to form D, in which 2 atoms move together, by 3.50 and 1.50 Å, at 4.69 eV. Of 58 candidate hops, 20 were followed to a saddle, and 10 of those proved to be several hops in a row. The search dropped 24 of the 58 beforehand, for lying over about 5 eV halfway or for sliding to another resting place. As the potential relaxes them, without DFT, the hops that it followed to a saddle cross the crystal in all three directions at 4.69 eV, which is at best an upper limit. That figure doesn't count as a value. As the potential relaxes it, a form of the interstitial has equivalent places 0.5 Å apart, which the search counts as one. No saddle was sought for the step between them, so if the path needs that step, the barrier may be higher. Halfway along, and roughly relaxed by the potential in the smaller cell, one hop whose saddle wasn't reached lies at 3.54 eV (though its saddle is probably over 3.79). The search broke down there, so that is no result. Its band had its highest image at 34.52 eV when given up, which is no result either. Every barrier, place, length and energy here, but the perfect crystal's, comes from structures that the learned potential relaxed and DFT didn't. Fixed settings of the search for hops, unless a run says otherwise: BFGS relaxes the defect's forms to 0.015 eV/Å or for 150 steps, whichever comes first. Each hop is first relaxed halfway along, in up to 5 of the roomiest ways past the atoms in between. Only hops that may bear on a barrier, and a few more, get a band, by one of those ways. Another way gets one only if its middle lies below that band's top, so a lower way can be missed. A band starts with 5 to 9 images between its ends, and has springs of 1 eV/Å² and the improved tangent. FIRE moves it to 0.3 eV/Å or for 25 steps, and then, with its top image climbing and looser limits for the others, to 0.04 eV/Å or for 80 steps. A band that passes a resting place is split there. A top image that hasn't settled is then moved on its own, by BFGS. A hop is given up if its ends relax to other places, if over 0.12 eV/Å is left on its top image, or if an atom jumps over 2.2 Å between images. In a larger cell BFGS relaxes each form and saddle to 0.01 eV/Å or for 110 steps, with a saddle kept from moving along its unstable mode, or along its band if none is found. It counts as lost there if its fastest atom's distance to one of its 4 nearest neighbours changes by over 0.3 Å. Any band still running 120 minutes into the search is stopped, and so is any relaxation at 180 minutes. Fixed settings of the denser bands in PET-OMat: up to 12 hops that still have no saddle, and may decide the easiest path or the barrier that was asked for, get such bands from two starts, and keep the lower. Those have 7 to 35 images between their ends, whatever number the run has set, and springs of 5 eV/Å². FIRE moves them whole for up to 250 steps, and only then do their top images climb, by BFGS. They are given up 220 minutes into the search, and in this potential the search's other two limits on time are 180 minutes longer than usual. Within one search, any second potential only recalculates the energies, with no atom moved, and its figures aren't given here.", "The remaining notes are on the crystal's structure and ground state.", "The magnetic order is undecided, since a rougher run with opposed spins, which are slight within the atomic spheres, ended near or below parallel spins and wasn't followed up. DFT often gives a metal weak moments that the real one lacks, so this one's may not be real."]}, "run_times": {"this_calculation": ["The learned potential PET-OMat, relaxations and nudged elastic bands for an interstitial's hops, then single points of the smaller cell in MACE-MPA-0 (117 atoms, at least 20 paths, minima and saddles relaxed again with 233 atoms): 4.4 h on 16 vCPUs (AMD EPYC)."]}}